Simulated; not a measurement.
{"formula": "Ba2Fe3HP6O22", "space_group": "P-1", "property": "effective masses", "method": {"name": "r²SCAN+U without spin–orbit coupling or phonons, as the bare bands' conductivity masses, averaged over each edge's carriers at 300 K", "program": "The DFT code and BoltzTraP2 26.3.1"}, "notes": ["A carrier's mass is the harmonic mean over directions.", "The distance to the next band is the least at one k-point, among the states within 0.1 eV of the edge.", "The moments are held in their order, which a real crystal may have lost at 300 K. Another order, even of nearly the same energy, can halve or double a heavy mass.", "Values are capped at 50 mₑ. A heavier mass is only rough, and the interpolation's noise can make it far too light.", "These masses can depend strongly on the U, and with the same U two codes differed by a quarter in one of our tests. Real carriers in such a crystal may hop as small polarons, which are left out.", "The remaining notes are on the crystal's structure and ground state.", "In our tests on oxides, the gap in r²SCAN with a U missed measured ones by 0.5 eV on average, and was about as often too wide as too narrow.", "r²SCAN+U can choose the wrong magnetic order, or give one to a crystal that really has none."], "caution": "Some of these results are doubtful; see the notes after them.", "structure": {"cell": {"a": 4.866, "b": 7.919, "c": 11.316, "alpha": 89.01, "beta": 89.5, "gamma": 87.13}, "sites": [["Ba", "2i", 0.2665, 0.9962, 0.3245], ["Fe", "1a", 0, 0, 0], ["Fe", "2i", 0.276, 0.5065, 0.2949], ["H", "1h", 0.5, 0.5, 0.5], ["P", "2i", 0.1839, 0.7033, 0.5506], ["P", "2i", 0.238, 0.3018, 0.8439], ["P", "2i", 0.4759, 0.2416, 0.0766], ["O", "2i", 0.0235, 0.4368, 0.8098], ["O", "2i", 0.0801, 0.32, 0.3777], ["O", "2i", 0.1301, 0.1232, 0.8491], ["O", "2i", 0.1406, 0.6794, 0.417], ["O", "2i", 0.2287, 0.7967, 0.9589], ["O", "2i", 0.2732, 0.8831, 0.5702], ["O", "2i", 0.3118, 0.0822, 0.0927], ["O", "2i", 0.3272, 0.3524, 0.9741], ["O", "2i", 0.4067, 0.5631, 0.5871], ["O", "2i", 0.4552, 0.3418, 0.1889], ["O", "2i", 0.4944, 0.3007, 0.7651]], "relaxed_in": "r²SCAN+U (U = 2.5 eV on Fe)", "starting_structure": "a calculated one from the Materials Project"}, "values": {"electron_mass_mₑ": 44, "electron_masses_by_direction_mₑ": {"along a": 15, "normal to the ac plane": "over 50", "along c": "over 50"}, "electron_density_of_states_mass_mₑ": 19, "effective_density_of_conduction_states_at_300_K_per_cm3": 2.1e+21, "distance_to_the_next_conduction_band_of_its_spin_eV": 0.0, "hole_mass_mₑ": 15, "hole_masses_by_direction_mₑ": {"at 18° from a": 6.7, "at 18° from the normal to the ac plane": 21, "along c": "over 50"}, "hole_density_of_states_mass_mₑ": 7.2, "effective_density_of_valence_states_at_300_K_per_cm3": 4.9e+20, "distance_to_the_next_valence_band_of_its_spin_eV": 0.02}, "ground_state": {"method": "r²SCAN+U", "program": "dft", "energy_above_hull_meV_per_atom": 0, "magnetic_order": "antiferromagnetic"}, "notes_on_the_results": {"notes": ["Electrons: 15.1 mₑ along a, 460 normal to the ac plane and over 18000 along c, with a harmonic mean of 43.9. Their density-of-states mass, with all bands and valleys, is 19.4 mₑ. At the edge's own wavevector, the next band of its spin lies 0.01 eV higher. Among the states within 0.1 eV of the edge, that vertical distance falls to zero.", "Holes: 6.72 mₑ at 18° from a, 20.7 at 18° from the normal to the ac plane and 6200 along c, with a harmonic mean of 15.2. Their density-of-states mass, with all bands and valleys, is 7.24 mₑ. At the edge's own wavevector, the next band of its spin lies 0.13 eV lower. Among the states within 0.1 eV of the edge, that vertical distance falls to about 0.02 eV.", "The magnetic cell is twice as large as the crystal's primitive cell. That folds the bands, so the next band can be the same one, brought from another wavevector."], "on_the_method": {"known_error": "We have no test on magnets or on bands as narrow as its electrons' and holes', whose masses depend strongly on the functional and the U, and whose real carriers often hop as small polarons."}}, "run_times": {"this_property": ["r²SCAN+U single point with band energies, 6 runs (68 atoms, 48 k-points, spin-polarised): from 1.9 min (bands at 32 k-points) to 5.6 min (bands at 160 k-points) on 16 vCPUs (AMD EPYC), summing to 27 min.", "BoltzTraP2, band interpolation and Boltzmann transport (68 atoms, 40 bands, 154 irreducible k-points): 5 s on 4 vCPUs (Intel Xeon).", "Together these used 7.1 vCPU-hours."]}}